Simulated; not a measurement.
{"series": "Ions by the loss of H from ethers, in the gas", "what_changes": "the molecule", "about": "These values are gathered from the members' own records, and the series may have further members that aren't given here. A pair of members is compared in the methods that have both. The methods disagree on it if two put it in opposite orders, each by more than any stated margin, and it's otherwise too close to tell if one is within that margin. Signs are counted likewise. A percentage is null where the mean size is within the margin. Agreement between methods doesn't show that they're right.", "quantities": [{"quantity": "the threshold at 0 K of dissociative attachment, with the electron on what is lost, in eV", "methods_and_checks": ["A threshold is the least energy that an electron has to bring for the parts at rest, with no barrier or resonance calculated, and a negative one means that the step gives out energy. Single points in PySCF, in a triple-zeta basis with diffuse functions (quadruple zeta for CCSD(T)), on ωB97X-D3(BJ) structures, with a shared spin–orbit shift and, unless the value is vertical, zero-point energy. A member may never have been made. Each ion has the lowest form that any start reached. Other isomers weren't searched for, and may lie lower. Thresholds of attachment aren't checked against measurements."], "members": [{"member": "e⁻ + Me2O → CH2OMe + H⁻", "ωB97M-V": 3.28, "PBE0-D3(BJ)": 3.33, "r²SCAN-D4": 3.18, "B2GP-PLYP-D3(BJ)": 3.48, "CCSD(T)": 3.36}, {"member": "e⁻ + c-C2H4O → C2H3O (SMILES [CH]1CO1) + H⁻", "ωB97M-V": 3.65, "PBE0-D3(BJ)": 3.68, "r²SCAN-D4": 3.52, "B2GP-PLYP-D3(BJ)": 3.82, "CCSD(T)": 3.7}, {"member": "e⁻ + Et2O → CH3CH2OCH2CH2 + H⁻", "ωB97M-V": 3.55, "PBE0-D3(BJ)": 3.59, "r²SCAN-D4": 3.42, "B2GP-PLYP-D3(BJ)": 3.73, "CCSD(T)": 3.61}, {"member": "e⁻ + Et2O → CH3CHOCH2CH3 + H⁻", "ωB97M-V": 3.22, "PBE0-D3(BJ)": 3.24, "r²SCAN-D4": 3.09, "B2GP-PLYP-D3(BJ)": 3.41, "CCSD(T)": 3.31}, {"member": "e⁻ + THF → C4H7O (SMILES [CH]1CCCO1) + H⁻", "ωB97M-V": 3.15, "PBE0-D3(BJ)": 3.18, "r²SCAN-D4": 3.03, "B2GP-PLYP-D3(BJ)": 3.34, "CCSD(T)": 3.23}, {"member": "e⁻ + dioxane → C4H7O2 (SMILES [CH]1COCCO1) + H⁻", "ωB97M-V": 3.32, "PBE0-D3(BJ)": 3.33, "r²SCAN-D4": 3.19, "B2GP-PLYP-D3(BJ)": 3.51, "CCSD(T)": 3.4}, {"member": "e⁻ + MeOCH2CH2OMe → CH3OCH2CH2OCH2 + H⁻", "ωB97M-V": 3.3, "PBE0-D3(BJ)": 3.34, "r²SCAN-D4": 3.19, "B2GP-PLYP-D3(BJ)": 3.49, "CCSD(T)": 3.38}, {"member": "e⁻ + MeOCH2CH2OMe → CH3OCHCH2OCH3 + H⁻", "ωB97M-V": 3.21, "PBE0-D3(BJ)": 3.23, "r²SCAN-D4": 3.07, "B2GP-PLYP-D3(BJ)": 3.41, "CCSD(T)": 3.3}], "agreement": {"margin": 0.05, "all methods": {"on_each_member's_sign": {"agree": 8, "disagree": 0}, "on_each_pair's_order": {"agree": 22, "disagree": 0, "too_close_to_tell": 6}}, "PBE0-D3(BJ) against ωB97M-V": {"on_each_member's_sign": {"agree": 8, "disagree": 0}, "on_each_pair's_order": {"agree": 23, "disagree": 0, "too_close_to_tell": 5}, "mean_difference": 0.03, "mean_absolute_difference_as_percent_of_the_mean_size": 0.9, "mean_absolute_difference_in_changes_between_members_as_percent_of_their_mean_size": 8.0}, "r²SCAN-D4 against ωB97M-V": {"on_each_member's_sign": {"agree": 8, "disagree": 0}, "on_each_pair's_order": {"agree": 23, "disagree": 0, "too_close_to_tell": 5}, "mean_difference": -0.124, "mean_absolute_difference_as_percent_of_the_mean_size": 3.7, "mean_absolute_difference_in_changes_between_members_as_percent_of_their_mean_size": 7.4}, "B2GP-PLYP-D3(BJ) against ωB97M-V": {"on_each_member's_sign": {"agree": 8, "disagree": 0}, "on_each_pair's_order": {"agree": 24, "disagree": 0, "too_close_to_tell": 4}, "mean_difference": 0.189, "mean_absolute_difference_as_percent_of_the_mean_size": 5.7, "mean_absolute_difference_in_changes_between_members_as_percent_of_their_mean_size": 5.6}, "CCSD(T) against ωB97M-V": {"on_each_member's_sign": {"agree": 8, "disagree": 0}, "on_each_pair's_order": {"agree": 23, "disagree": 0, "too_close_to_tell": 5}, "mean_difference": 0.0763, "mean_absolute_difference_as_percent_of_the_mean_size": 2.3, "mean_absolute_difference_in_changes_between_members_as_percent_of_their_mean_size": 7.8}}}, {"quantity": "the threshold at 0 K of dissociative ionisation, in eV", "methods_and_checks": ["A threshold is the least energy that an electron has to bring for the parts at rest, with no barrier or resonance calculated, and a negative one means that the step gives out energy. Single points in PySCF, in a triple-zeta basis with diffuse functions (quadruple zeta for CCSD(T)), on ωB97X-D3(BJ) structures, with a shared spin–orbit shift and, unless the value is vertical, zero-point energy. A member may never have been made. Each ion has the lowest form that any start reached. Other isomers weren't searched for, and may lie lower. The check that follows covers only the members that are marked as within it. On 16 measured thresholds of dissociative ionisation (of halomethanes, three hydrides and three carbonyls), ωB97M-V is off by a mean of 0.25 eV (2.1%), which passes the limit of 3% that was set beforehand, as do its trends."], "members": [{"member": "e⁻ + Me2O → CH2OMe⁺ + H + 2 e⁻", "note": "It's within the check.", "ωB97M-V": 10.99, "PBE0-D3(BJ)": 11.01, "r²SCAN-D4": 11.03, "B2GP-PLYP-D3(BJ)": 10.93, "CCSD(T)": 11.02}, {"member": "e⁻ + c-C2H4O → C2H3O⁺ (from the SMILES [CH]1CO1) + H + 2 e⁻", "note": "It's within the check.", "ωB97M-V": 11.9, "PBE0-D3(BJ)": 11.97, "r²SCAN-D4": 11.94, "B2GP-PLYP-D3(BJ)": 11.85, "CCSD(T)": 11.94}, {"member": "e⁻ + Et2O → CH3CH2OCH2CH2⁺ (rearranged) + H + 2 e⁻", "note": "CH3CH2OCH2CH2⁺ has 1 stretched or broken C–H bond (2.09 Å) and 1 new C–H contact at a bonding distance (1.11 Å). So this value isn't comparable with an intact ion's.", "ωB97M-V": 10.05, "PBE0-D3(BJ)": 10.01, "r²SCAN-D4": 10.0, "B2GP-PLYP-D3(BJ)": 10.0, "CCSD(T)": 10.15}, {"member": "e⁻ + Et2O → CH3CHOCH2CH3⁺ + H + 2 e⁻", "note": "It's within the check.", "ωB97M-V": 10.05, "PBE0-D3(BJ)": 10.01, "r²SCAN-D4": 10.0, "B2GP-PLYP-D3(BJ)": 10.0, "CCSD(T)": 10.15}, {"member": "e⁻ + THF → C4H7O⁺ (from the SMILES [CH]1CCCO1) + H + 2 e⁻", "note": "It's within the check.", "ωB97M-V": 10.04, "PBE0-D3(BJ)": 10.03, "r²SCAN-D4": 10.02, "B2GP-PLYP-D3(BJ)": 10.0, "CCSD(T)": 10.14}, {"member": "e⁻ + dioxane → C4H7O2⁺ (from the SMILES [CH]1COCCO1) + H + 2 e⁻", "note": "It's within the check.", "ωB97M-V": 10.44, "PBE0-D3(BJ)": 10.38, "r²SCAN-D4": 10.37, "B2GP-PLYP-D3(BJ)": 10.41, "CCSD(T)": 10.55}, {"member": "e⁻ + MeOCH2CH2OMe → CH3OCH2CH2OCH2⁺ (rearranged) + H + 2 e⁻", "note": "CH3OCH2CH2OCH2⁺ has 1 new C–O contact at a bonding distance (1.53 Å). So this value isn't comparable with an intact ion's.", "ωB97M-V": 10.19, "PBE0-D3(BJ)": 10.13, "r²SCAN-D4": 10.17, "B2GP-PLYP-D3(BJ)": 10.16, "CCSD(T)": 10.24}, {"member": "e⁻ + MeOCH2CH2OMe → CH3OCHCH2OCH3⁺ + H + 2 e⁻", "note": "It's within the check.", "ωB97M-V": 10.28, "PBE0-D3(BJ)": 10.22, "r²SCAN-D4": 10.19, "B2GP-PLYP-D3(BJ)": 10.24, "CCSD(T)": 10.39}], "agreement": {"margin": 0.05, "all methods": {"on_each_member's_sign": {"agree": 8, "disagree": 0}, "on_each_pair's_order": {"agree": 24, "disagree": 0, "too_close_to_tell": 4}}, "PBE0-D3(BJ) against ωB97M-V": {"on_each_member's_sign": {"agree": 8, "disagree": 0}, "on_each_pair's_order": {"agree": 25, "disagree": 0, "too_close_to_tell": 3}, "mean_difference": -0.0225, "mean_absolute_difference_as_percent_of_the_mean_size": 0.4, "mean_absolute_difference_in_changes_between_members_as_percent_of_their_mean_size": 7.7}, "r²SCAN-D4 against ωB97M-V": {"on_each_member's_sign": {"agree": 8, "disagree": 0}, "on_each_pair's_order": {"agree": 24, "disagree": 0, "too_close_to_tell": 4}, "mean_difference": -0.0275, "mean_absolute_difference_as_percent_of_the_mean_size": 0.5, "mean_absolute_difference_in_changes_between_members_as_percent_of_their_mean_size": 8.3}, "B2GP-PLYP-D3(BJ) against ωB97M-V": {"on_each_member's_sign": {"agree": 8, "disagree": 0}, "on_each_pair's_order": {"agree": 25, "disagree": 0, "too_close_to_tell": 3}, "mean_difference": -0.0437, "mean_absolute_difference_as_percent_of_the_mean_size": 0.4, "mean_absolute_difference_in_changes_between_members_as_percent_of_their_mean_size": 1.8}, "CCSD(T) against ωB97M-V": {"on_each_member's_sign": {"agree": 8, "disagree": 0}, "on_each_pair's_order": {"agree": 25, "disagree": 0, "too_close_to_tell": 3}, "mean_difference": 0.08, "mean_absolute_difference_as_percent_of_the_mean_size": 0.8, "mean_absolute_difference_in_changes_between_members_as_percent_of_their_mean_size": 5.6}}}, {"quantity": "the threshold at 0 K of dissociative attachment, with the electron on what remains, in eV", "methods_and_checks": ["A threshold is the least energy that an electron has to bring for the parts at rest, with no barrier or resonance calculated, and a negative one means that the step gives out energy. Single points in PySCF, in a triple-zeta basis with diffuse functions (quadruple zeta for CCSD(T)), on ωB97X-D3(BJ) structures, with a shared spin–orbit shift and, unless the value is vertical, zero-point energy. A member may never have been made. Each ion has the lowest form that any start reached. Other isomers weren't searched for, and may lie lower. Thresholds of attachment aren't checked against measurements."], "members": [{"member": "e⁻ + Me2O → CH2OMe⁻ (rearranged) + H", "note": "CH2OMe⁻ has 1 stretched or broken O–C bond (2.43 Å) and 1 new C–C contact at a bonding distance (1.55 Å). So this value isn't comparable with an intact ion's.", "ωB97M-V": 2.28, "PBE0-D3(BJ)": 2.2, "r²SCAN-D4": 2.15, "B2GP-PLYP-D3(BJ)": 2.22, "CCSD(T)": 2.26}, {"member": "e⁻ + c-C2H4O → C2H3O⁻ (from the SMILES [CH]1CO1) + H", "ωB97M-V": 3.92, "PBE0-D3(BJ)": 3.96, "r²SCAN-D4": 3.91, "B2GP-PLYP-D3(BJ)": 3.93, "CCSD(T)": 3.91}, {"member": "e⁻ + Et2O → CH3CH2OCH2CH2⁻ (as loosely held pieces) + H", "note": "CH3CH2OCH2CH2⁻ has 1 stretched or broken C–O bond (2.99 Å). Without the long bond, its pieces are C2H4 (Hirshfeld charge -0.16) and C2H5O (Hirshfeld charge -0.84). So this value isn't comparable with an intact ion's.", "ωB97M-V": 3.19, "PBE0-D3(BJ)": 3.22, "r²SCAN-D4": 3.11, "B2GP-PLYP-D3(BJ)": 3.11, "CCSD(T)": 3.12}, {"member": "e⁻ + Et2O → CH3CHOCH2CH3⁻ + H", "ωB97M-V": 4.19, "PBE0-D3(BJ)": 4.2, "r²SCAN-D4": 4.14, "B2GP-PLYP-D3(BJ)": 4.22, "CCSD(T)": 4.19}, {"member": "e⁻ + THF → C4H7O⁻ (from the SMILES [CH]1CCCO1) + H", "ωB97M-V": 4.09, "PBE0-D3(BJ)": 4.1, "r²SCAN-D4": 4.01, "B2GP-PLYP-D3(BJ)": 4.09, "CCSD(T)": 4.06}, {"member": "e⁻ + dioxane → C4H7O2⁻ (from the SMILES [CH]1COCCO1) + H", "ωB97M-V": 3.75, "PBE0-D3(BJ)": 3.77, "r²SCAN-D4": 3.67, "B2GP-PLYP-D3(BJ)": 3.76, "CCSD(T)": 3.75}, {"member": "e⁻ + MeOCH2CH2OMe → CH3OCH2CH2OCH2⁻ + H", "ωB97M-V": 3.94, "PBE0-D3(BJ)": 3.99, "r²SCAN-D4": 3.93, "B2GP-PLYP-D3(BJ)": 3.99, "CCSD(T)": 3.95}, {"member": "e⁻ + MeOCH2CH2OMe → CH3OCHCH2OCH3⁻ (as loosely held pieces) + H", "note": "CH3OCHCH2OCH3⁻ has 1 stretched or broken C–O bond (3.07 Å). Without the long bond, its pieces are C3H6O (Hirshfeld charge -0.22) and CH3O (Hirshfeld charge -0.78). So this value isn't comparable with an intact ion's.", "ωB97M-V": 2.68, "PBE0-D3(BJ)": 2.69, "r²SCAN-D4": 2.55, "B2GP-PLYP-D3(BJ)": 2.62, "CCSD(T)": 2.66}], "agreement": {"margin": 0.05, "all methods": {"on_each_member's_sign": {"agree": 8, "disagree": 0}, "on_each_pair's_order": {"agree": 27, "disagree": 0, "too_close_to_tell": 1}}, "PBE0-D3(BJ) against ωB97M-V": {"on_each_member's_sign": {"agree": 8, "disagree": 0}, "on_each_pair's_order": {"agree": 27, "disagree": 0, "too_close_to_tell": 1}, "mean_difference": 0.0113, "mean_absolute_difference_as_percent_of_the_mean_size": 0.9, "mean_absolute_difference_in_changes_between_members_as_percent_of_their_mean_size": 4.9}, "r²SCAN-D4 against ωB97M-V": {"on_each_member's_sign": {"agree": 8, "disagree": 0}, "on_each_pair's_order": {"agree": 27, "disagree": 0, "too_close_to_tell": 1}, "mean_difference": -0.0713, "mean_absolute_difference_as_percent_of_the_mean_size": 2.0, "mean_absolute_difference_in_changes_between_members_as_percent_of_their_mean_size": 6.7}, "B2GP-PLYP-D3(BJ) against ωB97M-V": {"on_each_member's_sign": {"agree": 8, "disagree": 0}, "on_each_pair's_order": {"agree": 27, "disagree": 0, "too_close_to_tell": 1}, "mean_difference": -0.0125, "mean_absolute_difference_as_percent_of_the_mean_size": 1.1, "mean_absolute_difference_in_changes_between_members_as_percent_of_their_mean_size": 6.9}, "CCSD(T) against ωB97M-V": {"on_each_member's_sign": {"agree": 8, "disagree": 0}, "on_each_pair's_order": {"agree": 27, "disagree": 0, "too_close_to_tell": 1}, "mean_difference": -0.0175, "mean_absolute_difference_as_percent_of_the_mean_size": 0.6, "mean_absolute_difference_in_changes_between_members_as_percent_of_their_mean_size": 3.4}}}]}